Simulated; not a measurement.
{"step": "AlH(CH3)2* → Al(CH3)2* + H*", "covered_by": "acac*, 4 in the cell, or 2.2 a nm²", "abbreviations": {"acac": "acetylacetonate, C5H7O2"}, "face": "θ-CuAl₂(001)", "about": "Part of a network of reactions for the thermal atomic layer deposition of CuAl2 on itself. The slab was cut from the crystal at rev-vdW-DF2's lattice (a = 6.044, c = 4.870 Å), and is 7.1 Å thick, with its lowest 55% of atoms held and Al outermost. In rev-vdW-DF2 it had the lowest surface energy of 29 endings of 9 low-index faces that aren't polar, each in its smallest cell, at chemical potentials midway between those of the film's equilibria with its two neighbouring solids. In rev-vdW-DF2's tests of this slab with Cl, CO and an adatom, a finer k-mesh than the energies' moved an energy of adsorption by up to 0.07 eV (5.8%), a wider cell (where the site was the same) by 0.02 eV (1.8%), and more held layers by 0.10 eV (8.0%), where the percentages are of those energies' mean size. The film is taken to be this form of the crystal, though it may grow in another, or be amorphous.", "method": "Plane-wave PAW DFT in our DFT code. rev-vdW-DF2 made the structures and vibrations, from starts that learned potentials proposed, and r²SCAN+rVV10, optB88-vdW and RPBE are single points on those structures. optB88-vdW is close kin to rev-vdW-DF2, so their agreement shows little. RPBE has no dispersion, so it binds large fragments too weakly, to the slab and to each other. A star marks what is adsorbed. Energies are electronic, with no zero-point energy unless they say so. PET-MAD ran with D3 dispersion. The slab is Al80Cu30, with its lowest 60 atoms held, in a cell of 1.83 nm² by 25 Å, with a dipole correction. Its k-mesh is 2×2 shifted for structures and 3×3 for energies, which are extrapolated from a Gaussian smearing of 0.2 eV. Each energy had a search for lower electronic states. rev-vdW-DF2's also tested for a magnet, and the other methods have spin only where it found one. In a bond or a structure the slab's atoms are marked (s) and the layer's (l), and z is from the slab's highest atom under the layer alone. Atoms count as bonded within 1.22 times the sum of their covalent radii plus 0.1 Å, and hollows of different stacking aren't told apart. Wavenumbers are with the slab held still, so by the reduced mass the stretch of a bond to one of its atoms is too low, by up to about half where that atom is much the lighter. The layer is held still too, so the stretch of a heavy atom's bond to one of its light atoms can be several times too low. The layer's copies are spectators, and whatever the equation names is added to them. Every structure has that same count, which stay whole on the slab but are arranged anew, and its energy is taken against the layer alone, as its own search arranged it, which needn't be the lowest way. What is added can squeeze the spectators into the rest of a small cell, which can cost more than on a wide face at this coverage. Only a metal atom that is added, bare or in a complex, may bond to spectators, and not if one of its ligands is their like. Any other bond to one counts as another species, and so as another step. Whether such a layer would form, or last at a process's temperature, isn't tested here. Each reactant and product is at its lowest found, in a cell of its own with the whole layer. But AlH(CH3)2* was sought by landing the free molecule, so a lower form may lie behind a barrier. A path may pass through such a form, and the values still count from the given one.", "the_layer_alone_in_rev-vdW-DF2": {"copies_by_their_bonds": {"C to 1 Al; O to 1 Al; O to 2 Al": 4}}, "search": "The learned potential PET-MAD began 18 scans and 40 guesses with the bonds half made, tried tops in 64 further arrangements of the spectators, and refined the lowest. DFT tried 3 of its lowest paths, and a lower one may exist. Moves between sites, of the spectators too, are taken to be faster than the step.", "known_errors": ["Against 15 barriers of small molecules on Ru, Rh, Ir and NiAl, derived from measurements (three are those of functionals that match molecular beams, one of them RPBE), the mean absolute error was 0.41 eV (46% of the mean size) in rev-vdW-DF2, 0.50 (55%) in r²SCAN+rVV10, 0.35 (39%) in optB88-vdW and 0.16 (18%) in RPBE. On average rev-vdW-DF2 put the 7 from the gas 0.56 eV (77%) too low, the 5 splittings on the surface 0.29 eV (31%) too low and the 3 recombinations 0.28 eV (22%) too high. In rev-vdW-DF2, 29 differences between them of over 0.2 eV (0.87 on average) were 58% off, and 86% had the right sign. So rev-vdW-DF2 missed our pass mark (0.2 eV and 25%, with differences under 50% off and 85% right in sign). RPBE met it. Trends between faces are barely tested. No measured case had a halogen, a precursor or a large ligand, or was on Mo or a silicide.", "In all 26 whole reactions that were checked against tabulated enthalpies (of metal halides, carbonyls and RuO₄), all four methods put the way from the gaseous precursor to the film too far uphill, by a mean 1.6 to 1.9 eV a molecule (47% to 57% of the mean size). Their spread doesn't show this error, and how it's shared among the steps is unknown.", "That check is of clean faces. Among spectators only two values were checked, water's binding among O on Ru and CO's barrier to burning among O on Rh (with 0.44 of a layer, against the measured 0.5), and the mean absolute error was 0.18 eV (20% of the mean size) in rev-vdW-DF2, 0.33 (37%) in r²SCAN+rVV10, 0.18 (21%) in optB88-vdW and 0.27 (30%) in RPBE. These are too few for a pass.", "A lower arrangement may exist. A fragment that is no step's reactant has seldom had such a start.", "Of 161 random states and tops on covered faces, a search twice as long from another seed found one lower by over 0.1 eV for 29 (18%), by 1.12 eV at most, and only a higher one for 25. It found one for 1 of the 2 that had none.", "In 14 random cases with no spin in the narrower cells, VASP's r²SCAN+rVV10 gave the saddles' heights over their two ends within 0.008 eV of this program's on average (1.0% of their mean size), and 0.04 eV at worst."], "outcome": "The top is a saddle that was converged on DFT's forces, with a negative curvature along its mode. DFT relaxations from its two sides gave the structures before and after it. Those could stop at 0.05 eV/Å, so either may be a shelf and no true minimum.", "top_above_the_reactants_eV": {"covered": {"rev-vdW-DF2": 0.51, "r²SCAN+rVV10": 0.45, "optB88-vdW": 0.54, "RPBE": 0.47, "range": "0.09 eV, 18% of their mean size (0.09 eV without RPBE)"}, "clean": {"rev-vdW-DF2": 0.45, "r²SCAN+rVV10": 0.61, "optB88-vdW": 0.43, "RPBE": 0.4}}, "top_above_the_free_molecule_eV": {"covered": {"rev-vdW-DF2": -0.91, "r²SCAN+rVV10": -1.2, "optB88-vdW": -0.92, "RPBE": 0.1, "range": "1.30 eV, 166% of their mean size (0.29 eV without RPBE)", "signs": "differ, but only by RPBE's"}, "clean": {"rev-vdW-DF2": -1.08, "r²SCAN+rVV10": -1.1, "optB88-vdW": -1.13, "RPBE": -0.57}}, "top_above_the_products_eV": {"covered": {"rev-vdW-DF2": 0.46, "r²SCAN+rVV10": 0.46, "optB88-vdW": 0.61, "RPBE": 0.03, "range": "0.58 eV, 149% of their mean size (0.15 eV without RPBE)"}, "clean": {"rev-vdW-DF2": 0.02, "r²SCAN+rVV10": 0.18, "optB88-vdW": -0.04, "RPBE": -0.1}}, "reaction_energy_eV": {"covered": {"rev-vdW-DF2": 0.05, "r²SCAN+rVV10": -0.01, "optB88-vdW": -0.08, "RPBE": 0.44, "range": "0.52 eV, 359% of their mean size (0.13 eV without RPBE)", "signs": "differ"}, "clean": {"rev-vdW-DF2": 0.43, "r²SCAN+rVV10": 0.43, "optB88-vdW": 0.48, "RPBE": 0.51}}, "rise_of_the_top_from_the_clean_face_eV": {"rev-vdW-DF2": 0.17, "r²SCAN+rVV10": -0.1, "optB88-vdW": 0.21, "RPBE": 0.67, "range": "0.77 eV, 268% of their mean size (0.31 eV without RPBE)", "signs": "differ"}, "entrance": "PET-MAD pressed the molecule through the layer onto the slab and lifted it off in several ways, and DFT relaxed only the highest point of the lowest one or two, with the height of its centre held and springs that keep its bonds from stretching far, which can raise it. A point whose layer then moved by over 0.8 Å is passed over, so the easiest way in may be lower. It lay 3.2 Å from the slab, and at -0.42 eV against the free molecule in rev-vdW-DF2. So no clear barrier over the gas was seen, but the potential may hide one further in. The layer moved by up to 0.8 Å in that relaxation, so a point further in may lie higher.", "rates": {"about": "By transition-state theory, at kT/h over the highest in free energy of the top and the two sides, with no tunnelling, diffusion or count of equivalent paths. Where two fragments meet, a constant is per site, and is to be multiplied by both coverages. The adsorbate's atoms vibrate harmonically on a rigid slab, with imaginary modes and those under 50 cm⁻¹ raised to that, which understates the entropy of what is loosely bound. They leave out the layer's own vibrations and the entropy of its arrangements.", "°C": [200, 300, 400], "forward": {"rev-vdW-DF2_zero_point_change_to_the_top_eV": -0.06, "rev-vdW-DF2_prefactor_over_the_top_at_300_°C_per_s": "2.6e+13", "log10_rate_constant_per_s": {"rev-vdW-DF2": [8.6, 9.5, 10.1], "r²SCAN+rVV10": [9.2, 10.0, 10.6], "optB88-vdW": [8.3, 9.3, 9.9], "RPBE": [8.0, 8.9, 9.6], "range": [1.2, 1.1, 1.0], "range_without_RPBE": [0.9, 0.7, 0.7]}}, "backward": {"rev-vdW-DF2_zero_point_change_to_the_top_eV": -0.09, "rev-vdW-DF2_prefactor_over_the_top_at_300_°C_per_s": "2.8e+13", "log10_rate_constant_per_s": {"rev-vdW-DF2": [9.5, 10.2, 10.8], "r²SCAN+rVV10": [9.4, 10.2, 10.8], "optB88-vdW": [7.8, 8.9, 9.6], "RPBE": [13.0, 13.1, 13.1], "range": [5.2, 4.2, 3.5], "range_without_RPBE": [1.7, 1.3, 1.2]}}, "from_the_gas": {"about": "Of an ideal gas that is trapped at every collision, and then either leaves or takes this step, on 15 sites a nm². It assumes a free way to where the path begins, which may be a ready hole in the layer, so the real chance may be orders of magnitude lower.", "collisions_per_site_and_s_at_10_Pa": [11000.0, 9600.0, 8900.0], "log10_chance_per_collision_if_the_way_in_is_free": {"rev-vdW-DF2": [0.0, 0.0, 0.0], "r²SCAN+rVV10": [0.0, 0.0, 0.0], "optB88-vdW": [0.0, 0.0, 0.0], "RPBE": [-7.5, -7.1, -6.7], "range": [7.5, 7.1, 6.7], "range_without_RPBE": [0.0, 0.0, 0.0]}}}, "in_rev-vdW-DF2": {"apart": {"AlH(CH3)2*": "Al to 3 Al and 1 Cu; C to 1 Al; H to 1 Al", "Al(CH3)2*": "Al to 2 Al; Al to a spectator's O", "H*": "H to 2 Al"}, "along_the_path": {"before": {"eV_against_the_top_on_the_structures_mesh": -0.49, "parting_Al1–H10_Å": 1.73, "bonded": "Al to 3 Al and 1 Cu; C to 1 Al; H to 1 Al"}, "top": {"eV_against_the_top_on_the_structures_mesh": 0.0, "parting_Al1–H10_Å": 2.35, "bonded": "Al to 4 Al and 1 Cu; C to 1 Al; H to 1 Al"}, "after": {"eV_against_the_top_on_the_structures_mesh": -0.14, "parting_Al1–H10_Å": 2.97, "bonded": "Al to 4 Al and 1 Cu; C to 1 Al; H to 2 Al"}}, "at_the_top": {"bonds_to_the_slab_Å": {"Al1–Cu(s)": [2.44], "Al1–Al(s)": [2.68, 2.74, 3.13, 3.16], "C6–Al(s)": [2.35], "H10–Al(s)": [1.67]}, "own_bonds_Å": {"Al1–C2": 1.98, "Al1–C6": 2.1}, "bader_charge_e": "not given, as its basins were doubtful", "work_function_eV": {"the_layer_alone": 3.4, "with_it": 3.38}, "wavenumbers_cm-1": "513i 62 92 103 125 161 168 181 218 274 453 570 580 609 625 647 680 1161 1196 1369 1379 1390 1397 1576 2886 2919 2940 2988 2998 3003", "to_the_nearest_spectators_Å": ["H5–H(l) 2.48", "H10–O(l) 2.62", "H3–H(l) 2.63"], "structure_Å": "Al1 0.00 0.00 1.24; C2 0.15 1.22 2.79; H3 0.98 1.93 2.64; H4 0.35 0.65 3.72; H5 -0.77 1.80 2.94; C6 0.07 -1.89 2.14; H7 -0.07 -2.96 1.89; H8 1.00 -1.83 2.73; H9 -0.80 -1.67 2.79; H10 -2.13 -0.89 0.81; Cu(s) 0.37 0.20 -1.17; Al(s) 2.69 0.23 -0.40; Al(s) 0.48 -2.23 -0.15; Al(s) 0.07 2.65 -0.43; Al(s) -2.08 0.08 -0.54; H(l) -3.22 2.21 3.04; O(l) -3.44 -2.96 1.74; H(l) 0.62 4.49 2.14"}}, "notes": ["Some of the clean face's values are from a cell of another width.", "Where a top lies below the reactants or the products, the barrier is only the rise to the higher of those."], "notes_on_the_results": {"doubts": ["AlH(CH3)2*, with the layer, moves an atom of the slab by about 1.09 Å, so it doesn't simply lie on the face as that was cut.", "Al(CH3)2*, with the layer, moves an atom of the slab by about 1.0 Å, so it doesn't simply lie on the face as that was cut.", "The top, with the layer, moves an atom of the slab by about 1.08 Å, so it doesn't simply lie on the face as that was cut.", "The top is taken against the reactant's rearranged layer too."]}, "run_times": ["a search for a fragment's layers with the learned potential PET-MAD (250 atoms): 6,349 s on 16 vCPUs (AMD EPYC).", "anneals by molecular dynamics, and relaxations with a learned potential, and not DFT (166 atoms): 135 s on one shared H100.", "relaxations with a learned potential, and not DFT (166 atoms): 4 s on one shared H100.", "rev-vdW-DF2 relaxation of a slab in our DFT code, 5 runs (166 atoms): 133 to 448 s each on 16 vCPUs (AMD EPYC).", "rev-vdW-DF2 single point on a slab in our DFT code, with a search for lower electronic states, 6 runs (166 to 176 atoms): 45 to 361 s each on 16 vCPUs (AMD EPYC).", "a search for a fragment's poses with the learned potential PET-MAD (120 atoms): 1,030 s on 16 vCPUs (AMD EPYC).", "a search for a step's saddles with the learned potential PET-MAD, 2 runs (120 to 176 atoms): 3,913 to 5,413 s each on 16 vCPUs (Intel Xeon).", "a search for a fragment's poses among spectators with the learned potential PET-MAD (176 atoms): 4,087 s on 16 vCPUs (AMD EPYC).", "rev-vdW-DF2 search for a saddle and its ends in our DFT code, with the learned potential PET-MAD choosing the steps (176 atoms): 1,243 s on 16 vCPUs (AMD EPYC).", "r²SCAN+rVV10 single point on a slab in our DFT code, with a search for lower electronic states, 3 runs (166 to 176 atoms): 241 to 635 s each on 16 vCPUs (AMD EPYC, Intel Xeon).", "optB88-vdW single point on a slab in our DFT code, with a search for lower electronic states, 3 runs (166 to 176 atoms): 93 to 141 s each on 16 vCPUs (AMD EPYC).", "RPBE single point on a slab in our DFT code, with a search for lower electronic states, 3 runs (166 to 176 atoms): 58 to 110 s each on 16 vCPUs (AMD EPYC, Intel Xeon).", "rev-vdW-DF2 force constants of an adsorbate by finite differences in our DFT code, 2 runs (176 atoms): 915 to 1,129 s each on 16 vCPUs (AMD EPYC, Intel Xeon)."]}